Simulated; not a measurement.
{"formula": "Ba2CuTeO6", "space_group": "C2/m", "property": "relaxed structure and ground state", "method": {"name": "RPBE", "program": "dft", "in_general": "The crystal is relaxed with density functional theory in a plane-wave PAW code, using RPBE, a GGA functional, with spin. DFT starts from a learned potential's guess (PET-MAD or PET-OMat) where that lies near the starting structure, and from the starting structure too where the guess goes far. A few collinear magnetic orders are tried wherever a moment survives, and the relaxation keeps the starting symmetry unless such an order lowers it. All this is at 0 K, for perfectly ordered crystals, without zero-point energy, spin–orbit coupling, a Hubbard U or long-range dispersion forces."}, "values": {"volume_Å3_per_atom": 16.02, "density_g_per_cm3": 5.82, "formation_energy_eV_per_atom": -1.597, "band_gap_eV": 0.77, "least_direct_gap_eV": 0.86, "magnetic_order": "antiferromagnetic", "net_spin_moment_μB_per_formula_unit": 0.0, "largest_atomic_spin_moment_μB": 0.54}, "structure": {"cell": {"a": 11.142, "b": 5.766, "c": 10.312, "beta": 104.64}, "sites": [["Ba", "4i", 0.1361, 0, 0.3986], ["Ba", "4i", 0.2767, 0, 0.8557], ["Cu", "4i", 0.4239, 0, 0.2125], ["Te", "2a", 0, 0, 0], ["Te", "2d", 0, 0.5, 0.5], ["O", "4i", 0.1433, 0, 0.1522], ["O", "4i", 0.3582, 0, 0.583], ["O", "8j", 0.0902, 0.2468, 0.9224], ["O", "8j", 0.0818, 0.2693, 0.6353]], "relaxed_in": "RPBE", "starting_structure": "a calculated one from the Open Quantum Materials Database", "before_relaxation": {"space_group": "C2/m", "cell": {"a": 10.242, "b": 5.714, "c": 10.159, "beta": 108.12}, "sites": [["Ba", "4i", 0.1287, 0, 0.3735], ["Ba", "4i", 0.2848, 0, 0.8555], ["Cu", "4i", 0.4066, 0, 0.2169], ["Te", "2a", 0, 0, 0], ["Te", "2d", 0, 0.5, 0.5], ["O", "4i", 0.1859, 0, 0.1251], ["O", "4i", 0.3626, 0, 0.5949], ["O", "8j", 0.0502, 0.2431, 0.8876], ["O", "8j", 0.1046, 0.2678, 0.6326]]}}, "notes_on_the_results": {"notes": ["Relaxed Ba₂CuTeO₆: space group C2/m, 20 atoms in the primitive cell, 16.02 Å³ per atom, 5.82 g/cm³", "Neighbours: Ba1 has 8 O at 2.56 to 3.08 Å [2 more O at 3.51 Å]. Ba2 has 9 O at 2.75 to 3.17 Å [3 more O at 3.69 to 3.72 Å]. Cu has 5 O (2 at 1.99, 2 at 2.07 and 1 at 2.78 Å) [CuO₄ square, angles 80 to 94°; 1 more O at 3.03 Å]. Te1 and Te2 have 6 O at 1.94 to 2.02 Å [TeO₆ octahedron, angles 85 to 95°]. O1 has 1 Te at 1.94 Å and 3 Ba (1 at 2.56 and 2 at 3.02 Å). O2 has 1 Te at 1.98 Å, 4 Ba (1 at 2.71, 2 at 2.89 and 1 at 3.17 Å) and 1 Cu at 2.78 Å. O3 has 1 Cu at 1.99 Å, 1 Te at 2.02 Å (Cu–O–Te 146°) and 2 Ba at 2.75 and 2.80 Å. O4 has 1 Te at 1.98 Å, 1 Cu at 2.07 Å (Te–O–Cu 90°) and 3 Ba (1 at 2.83, 1 at 3.08 and 1 at 3.13 Å). The shortest Cu–Te distance is 2.87 Å and Ba–Cu 3.58 Å.", "DFT ends in this structure both from the starting structure and from a learned potential's guess.", "Formation energy: −1.597 eV per atom, from bcc Ba (space group Im-3m), fcc Cu (space group Fm-3m), trigonal Te (space group P3_121) and O₂ molecules.", "Magnetism: antiferromagnetic, with no net moment. Spins are parallel out to 5.08 Å, and opposed in all of the Cu–Cu pairs at 5.74 Å and in all at 5.77 Å. The spins form (1 1 −1) layers 2.0 to 2.8 Å apart, two up and two down. The moments within atomic spheres, whose radii are about 0.4 of each atom's shortest bond and so grow with it, are Cu ±0.54, O3 ±0.07, O4 ±0.09 μB.", "This is the lowest state found from 18 collinear starts. On the structure relaxed from parallel spins, rougher runs with fewer k-points give the states these energies in meV per Cu, by the share of Cu–Cu pairs that are opposed: this order (none at 5.08 Å, all at 5.74 Å, all at 5.77 Å and half at 5.83 Å), −21; all at 5.08 Å, all at 5.74 Å, all at 5.77 Å and half at 5.83 Å, −20; all at 5.08 Å, none at 5.74 Å, all at 5.77 Å and half at 5.83 Å, −12.7; none at 5.08 Å, none at 5.74 Å, all at 5.77 Å and half at 5.83 Å, −11.9; parallel, 0. With the full k-points, and relaxed only where that promised a gain, this state lies 21 meV per Cu below parallel spins. Relaxing this order promised next to no gain, so its structure is the one to which the parallel start relaxed. The list leaves out further states, from −10.0 up.", "Band gap (RPBE): 0.77 eV, indirect. The least direct gap is 0.86 eV. That is in the zone of the magnetic cell, which is twice as large as the crystal's primitive cell and folds its bands."]}, "run_times": {"this_calculation": ["RPBE single point, 12 runs (20 atoms): from 7 s (48 k-points, light settings) to 23 s (64 k-points, spin-polarised, light settings) on 4 vCPUs (AMD EPYC), summing to 2.9 min.", "RPBE single point, 18 runs (spin-polarised): from 7 s (20 atoms, 100 k-points, light settings) to 61 s (40 atoms, 72 k-points) on 16 vCPUs, summing to 4.3 min.", "RPBE relaxation, 4 runs (20 atoms, spin-polarised): from 6 s (30 k-points, 2 steps) to 23 s (64 k-points, 9 steps) on 16 vCPUs (AMD EPYC), summing to 57 s.", "RPBE single point with band energies, 2 runs (40 atoms, 72 k-points, spin-polarised): 66 s (bands at 75 k-points) and 96 s (bands at 134 k-points) on 16 vCPUs (AMD EPYC).", "Together these used 2.3 vCPU-hours."]}}